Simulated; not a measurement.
{"formula": "LaIrSi", "space_group": "P2_13", "property": "surface energy and work function", "of": {"face": "(1 0 0)", "termination": "Si, with La at 0.12 Å beneath it as cut"}, "method": {"name": "r²SCAN on a slab", "program": "dft", "known_error": "In our r²SCAN tests, work functions were 0.2 eV too low on average and up to 0.7 (37 faces of 16 crystals), and five elements' mean surface energies within 21% of measurement; compounds' are untested."}, "notes": ["The surface stress is rough: in our test on one face of a metal, it went from 0.8 to 1.9 N/m with the mesh and the thickness.", "The cut breaks 19.5 La–Si (3.36 to 3.57 Å), 9.7 La–Ir (3.14 to 3.19 Å), 9.7 La–La (3.93 Å) and 4.9 Ir–Si (2.33 Å) bonds per nm², for the two new faces together.", "The slab is bare and stoichiometric. A learned potential (PET-OMat) chose its cut and starting positions, from which r²SCAN relaxed it. A reconstruction may have been missed, and no other thickness was tried.", "The values leave out spin–orbit coupling."], "caution": "The crystal's structure or ground state is in some doubt; see the notes after the results.", "structure": {"cell": {"a": 6.413}, "sites": [["La", "4a", 0.1114, 0.1114, 0.1114], ["Ir", "4a", 0.8245, 0.8245, 0.8245], ["Si", "4a", 0.4068, 0.4068, 0.4068]], "relaxed_in": "r²SCAN", "starting_structure": "a measured one from the Crystallography Open Database", "slab": {"atoms": 24, "thickness_A": 12.8, "surface_cell": {"a": 6.41, "b": 6.41, "gamma": 90.0}}}, "values": {"surface_energy_J_per_m2": 1.51, "work_function_eV": 3.39, "tensile_surface_stress_averaged_over_directions_N_per_m": 1.1, "outer_atoms_move_out_from_slab_middle_A": {"Si": -0.17}}, "ground_state": {"method": "r²SCAN", "program": "dft", "energy_above_hull_meV_per_atom": 0, "magnetic_order": "none"}, "notes_on_the_results": {"notes": ["Another cut of this face gives 1.58 J/m².", "The remaining notes are on the crystal's structure and ground state.", "Learned potentials relaxed some other structures of this formula and put them higher, and DFT didn't calculate them, so one may still be lower."]}, "run_times": {"this_property": ["The learned potential PET-OMat, first guess at the structure, which DFT may not use (12 atoms): 8 s on 4 vCPUs (Intel Xeon).", "The learned potential PET-OMat, screening and relaxations of candidate slabs, 3 runs (at most 112 atoms): from 46 s (1 face) to 3.2 min (9 faces) on 16 vCPUs (Intel Xeon), summing to 5.4 min.", "r²SCAN relaxation in a fixed cell, 5 runs (cell with vacuum, 6 steps): from 49 s to 83 s (both of those: 24 atoms, 36 k-points) on 16 vCPUs, summing to 5.6 min.", "r²SCAN single point, 7 runs: from 29 s (12 atoms, 891 k-points) to 96 s (36 atoms, 54 k-points, cell with vacuum) on 16 vCPUs (AMD EPYC), summing to 6.1 min.", "r²SCAN single point (12 atoms, 648 k-points): 66 s on 4 vCPUs (AMD EPYC).", "Together these used 4.6 vCPU-hours.", "These runs were for 5 cuts of its faces together."]}}